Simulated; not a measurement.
{"formula": "Y4N2S3", "space_group": "Pnnm", "property": "point defect", "of": {"defect": "S on N's site"}, "method": {"name": "r²SCAN supercell at one k-point, searched from several starting structures in PBEsol, relaxed in VASP, given its energies by single points in our DFT code, corrected for its size, and set against HSE06's band edges", "program": "VASP 6.6.1 for the supercells' structures, with our DFT code for their energies, our DFT code for the band edges and the permittivity, and pydefect 0.10.1 for the correction", "known_error": "This sort of defect wasn't checked systematically, but donors' levels deeper than 0.1 eV were 0.4 eV from measured ones on average, and anion vacancies' 0.6 eV; formation energies were 0.5 eV off for Schottky and Frenkel pairs, nearly all in halides, and a like calculation of neutral oxygen vacancies was 0.8 eV off. All those tests but the oxygen vacancies' had VASP's energies for the supercells, and not our DFT code's. The cells weren't relaxed again in our DFT code, which would usually change the energies only slightly."}, "notes": ["Charges from +1 to −1 were calculated, in a supercell of 72 atoms whose images lie 10.1 Å apart. There, at one mean-value k-point, away from Γ, VASP relaxed ten defect structures with PBEsol, and then, with r²SCAN, the best at each charge that the defect held. A relaxation stops, often at its first step in the second functional, once it is predicted to gain under 4 meV more in the first or 8 meV in the second, and that gain is counted. One that runs out of steps may have up to 50 meV left. The size correction (after Kumagai and Oba) uses a static permittivity of 14.9 to 16.5 by axis.", "Only the nearest neighbours are listed, so longer bonds may be left out.", "The remaining notes are on the crystal's structure and ground state.", "The gap in r²SCAN is typically 20 to 30% too narrow, by our tests."], "caution": "Some of these results are doubtful; see the notes after them.", "values": {"host_band_gap_eV": 2.13, "stable_charges": [1, 0], "further_charges_may_be_stable": true, "transition_levels": [{"charges": "+1/0", "above_valence_band_eV": 2.08, "below_conduction_band_eV": 0.05, "kind": "shallow donor"}], "formation_energy_with_fermi_level_at_valence_band_top_eV": {"+1": -1.11, "0": 0.96}, "formation_energy_with_fermi_level_in_mid_gap_eV": -0.05, "growth_for_these_energies": {"favours_the_defect": "most", "chemical_potentials_from_elements_at_0_K_eV": {"S": -2.83, "N": -2.1}, "in_equilibrium_with": ["the phases into which the crystal would decompose, in its place", "solid YN from the Materials Project", "solid Y₃NS₃ (structure by analogy)", "solid Y₅S₆ from Alexandria"]}, "opposite_growth": {"chemical_potentials_from_elements_at_0_K_eV": {"S": -2.11, "N": -1.03}, "in_equilibrium_with": ["the phases into which the crystal would decompose, in its place", "N₂ gas at 1000 K and 1 bar", "solid YN from the Materials Project", "solid Y₃NS₃ (structure by analogy)"], "adds_to_formation_energy_eV": 0.36}}, "structure": {"cell": {"a": 6.567, "b": 14.654, "c": 3.807}, "sites": [["Y", "4g", 0.213, 0.4366, 0], ["Y", "4g", 0.2849, 0.1552, 0], ["N", "4g", 0.1231, 0.5835, 0], ["S", "2a", 0, 0, 0], ["S", "4g", 0.2974, 0.7972, 0]], "relaxed_in": "r²SCAN", "starting_structure": "a calculated one from the Materials Project"}, "ground_state": {"method": "r²SCAN", "program": "our DFT code", "energy_above_hull_meV_per_atom": 42, "magnetic_order": "none"}, "notes_on_the_results": {"notes": ["Aligned by the mean electrostatic potential, HSE06's valence-band top lies 0.49 eV below r²SCAN's, and its conduction-band bottom 0.13 eV above r²SCAN's, whose gap is 1.51 eV with the supercell's settings. Unless it is said below, a deep level stays put while those edges move, so its depth changes by that edge's shift.", "The formation energies and levels are from single points in our DFT code with r²SCAN, at the same k-point, on the structures that VASP relaxed: the perfect cell's and the defect's at charges of +1 and 0. The elements' energies are our DFT code's too, as the chemical potentials are. The structures, the spins, the orbitals that decide which states count and the band masses are VASP's. So are r²SCAN's own gap and band edges above.", "The level (+1/0) is shallow: no deeper state of its electron was found by a search that began in PBEsol, and a hydrogen-like model with a calculated band mass of 0.89 free-electron masses binds it by roughly 0.051 eV.", "At a charge of +1, it has 4 Y at 2.55 to 2.60 Å and 1 N at 3.06 Å, where N had 4 Y at 2.23 to 2.26 Å and 1 N at 2.93 Å.", "These energies put the crystal 20 meV per atom above its competing phases of other formulas, which is within the functional's error, so it is taken as level with them, which narrows the chemical potentials' range or fixes them.", "At a charge of −1 the extra electrons spread widely from each of the search's usual starting structures that settled in PBEsol, whose conduction band lies too low. So four distorted starting structures were relaxed again at a k-point where that band lies 0.43 eV higher. None gave a settled structure with those electrons localised in the gap. A DX centre isn't ruled out.", "N₂ is taken as no richer than at 1000 K and 1 bar, and all else is at 0 K. With the Fermi level less than 1.11 eV above the valence-band top its energy is below zero, so it would form until it had pushed the Fermi level back. The supercell's shape and volume were held, and the strain around this S reaches its images, so the formation energies may be too high or too low.", "The remaining notes are on the crystal's structure and ground state.", "The crystal lies 42 meV per atom above another structure of this formula, one from the Materials Project in space group C2/m."]}, "run_times": {"this_property": ["Our DFT code, r²SCAN single point (18 atoms, 24 k-points): 20 s on 4 vCPUs (Intel Xeon).", "Our DFT code, HSE06 single point with band energies (18 atoms, 40 k-points, bands at 3 k-points): 3.3 min on 16 vCPUs (Intel Xeon).", "Our DFT code, r²SCAN single point with band energies (18 atoms, 64 k-points, bands at 4 k-points): 29 s on 4 vCPUs (Intel Xeon).", "Our DFT code, r²SCAN DFPT Γ-point phonons, permittivity and Born charges with their ground state (18 atoms, 40 k-points, further k-points of its own for the field's response): 53 s on 16 vCPUs (Intel Xeon).", "pydefect, finite-size charge corrections, 10 runs: 2 to 3 s each on 4 vCPUs (AMD EPYC), summing to 25 s.", "Our DFT code, r²SCAN single point, 3 runs (72 atoms, 1 k-point): from 58 s (spin-polarised) to 67 s (charged cell) on 4 vCPUs (Intel Xeon), summing to 3.1 min.", "Its runs, timed or not, include those on the perfect crystal, and any on an element, but not those behind its hull of competing phases."]}}